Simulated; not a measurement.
{"formula": "EuTe", "space_group": "Fm-3m", "property": "the optical frequencies, with the atoms that move in each", "method": {"name": "lattice dynamics at Γ, starting from the crystal as relaxed in revPBE", "program": "our DFT code", "run_in": "revPBE", "as_run": ["Our DFT code calculated the vibrations at Γ by perturbation theory in revPBE, for the relaxed crystal, in its magnetic order."], "in_general": "The harmonic frequencies at the zone centre of the primitive cell are calculated in the ground state's own method and magnetic order, for a metal or an insulator. They leave out the longitudinal shift, anharmonicity and the rest of the zone, so they can't show that a crystal is stable. Against 15 or more crystals' measurements, r²SCAN's and HSE06's highest frequency was typically 2 or 3% off, more if soft. Our DFT code gives the force constants, or VASP the forces on displaced atoms, from which our own scripts take them. The scripts impose the crystal's symmetry and the acoustic sum rule, and find the modes.", "caveats": ["The ground state's runs didn't search the filling of the open d or f shell, so a state of lower energy, perhaps with a gap, may have been missed."]}, "notes": ["Our DFT code calculated the vibrations at Γ by perturbation theory in revPBE, for the relaxed crystal, in its magnetic order."], "structure": {"cell": {"a": 6.625}, "sites": [["Eu", "4a", 0, 0, 0], ["Te", "4b", 0.5, 0.5, 0.5]], "relaxed_in": "revPBE", "starting_structure": "a measured one from the Crystallography Open Database"}, "values": {"lowest_optical_vibration_at_Γ_in_cm⁻¹": 101, "highest_vibration_at_Γ_without_the_longitudinal_shift_in_cm⁻¹": 101}, "notes_on_the_results": {"notes": ["Optical vibrations at Γ in cm⁻¹: 101 (×3). Its kinetic energy is 54% Te and 46% Eu.", "Each element's frequency in cm⁻¹, if one of its atoms moved in every primitive cell, all in step, with the other atoms held, as a root mean square over sites and directions: Eu 68 and Te 74. The root mean square of all the frequencies at Γ, with the three acoustic ones as zero, is 71 cm⁻¹."]}, "run_times": {"this_calculation": ["Our DFT code, revPBE DFPT Γ-point phonons with their ground state (2 atoms, 14×14×14 k-mesh, spin-polarised): 29 s on 16 vCPUs (Intel Xeon)."]}}